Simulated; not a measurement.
{"formula": "Zr6Bi2Sb", "space_group": "P-62m", "property": "optical response and colour of a metal", "method": {"name": "r²SCAN", "program": "dft", "known_error": "In our tests on 21 metals, its reflectance near 633 nm missed the measured one by 4 percentage points in the median, but by 19 to 28 in copper, TiN and AuAl₂, and in an earlier test by 38 in VN."}, "notes": ["The spectrum is that of independent particles, without local fields or spin–orbit coupling. The free electrons' damping isn't calculated, but taken as 0.1 eV. The transitions between bands are smeared by 0.1 eV, and their lifetimes, which would smooth peaks and dips, are left out.", "A reflectance is a flat surface's at normal incidence, and the colour is that of its mirror reflection in daylight. They and ε are means over polarisations. The film is free-standing and has that mean ε, and the sunlight is AM1.5G. The sphere is far smaller than the wavelength, and a value for a range is a mean over photon energy. The dip is the lowest clear local minimum from 390 to 750 nm, and its place is only rough.", "The lowest plasmon is taken as the first energy at which ε₁ rises through zero with an ε₂ under 2, or under 5 if that zero is sharp. The strongest peak of energy loss can lie far higher. Over 8 eV ε₁ often grazes zero, so the plasmon can be many eV wide, and another zero could have counted. Its energy hasn't been tested against measurement."], "values": {"unscreened_plasma_energy_of_free_electrons_eV": 2.06, "least_unscreened_plasma_energy_over_polarisations_eV": 1.94, "polarisation_of_plasmon_and_onset": "along c", "lowest_plasmon_eV": 16.71, "interband_onset_eV": null, "reflectance_percent": {"450 nm": 37, "550 nm": 53, "633 nm": 59, "650 nm": 61}, "permittivity_at_633_nm": {"ε1": -5.4, "ε2": 21}, "dip_in_reflectance": {"wavelength_nm": 450, "reflectance_percent": 37}, "interband_ε2": {"0.5 eV": 41, "0.75 eV": 38, "1 eV": 33, "1.25 eV": 36, "1.5 eV": 31, "2 eV": 20, "3 eV": 12, "5 eV": 8.0}, "plasmonic_quality_−ε1/ε2_at_633_nm": 0.26, "colour_CIELAB": {"L*": 77, "a*": 2, "b*": 16, "C*": 16}, "sunlight_absorbed_by_an_opaque_piece_percent": 45, "daylight_through_a_10_nm_film_percent": 31, "width_of_hyperbolic_range_eV": 0.0, "absorption_of_a_small_sphere_in_water_um2_per_um3": {"400 to 700 nm": 17, "700 to 1350 nm": 3.9}, "mean_interband_ε2_from_800_to_2500_nm": 35}, "structure": {"cell": {"a": 7.818, "c": 4.013}, "sites": [["Zr", "3f", 0.2535, 0, 0], ["Zr", "3g", 0.6082, 0, 0.5], ["Bi", "2c", "1/3", "2/3", 0], ["Sb", "1b", 0, 0, 0.5]], "relaxed_in": "r²SCAN", "starting_structure": "a calculated one from the Alexandria database"}, "ground_state": {"method": "r²SCAN", "program": "dft", "energy_above_hull_meV_per_atom": 33, "magnetic_order": "none"}, "notes_on_the_results": {"notes": ["The free electrons' plasma energy is 2.06 eV (1.9 across c and 2.3 along c). The plasmon is given for light polarised along c, where the crystal conducts best. That polarisation's ε₁ first rises through zero at 0.32 eV, but with an ε₂ of 79 that is too damped to count as a plasmon. The lowest zero that is sharp, or has little loss, is the plasmon at 16.71 eV.", "Up to 8 eV, the mean ε₂ of the transitions between bands has local peaks of 16 at 3.7 eV and 10 at 6.3 eV. For light polarised along c, the ε₂ of the transitions between bands is already over 1 at 0.3 eV, the lowest energy that is looked at, so no onset is given. A clear window, in which it stays under 1 just above the plasmon, is looked for only where the plasmon lies under 5 eV.", "At 633 nm, depending on the polarisation, it reflects 62% across c and 53% along c, a contrast of 9 points.", "Between 0.5 and 5 eV, a small sphere of it in water absorbs with its most prominent peak at 4.49 eV, where its cross-section for each volume is 55 μm² per μm³ and ε is −0.98 + 7.2i for the polarisation that absorbs most. The sphere's plasmon needs ε₁ near −3.5 and a small ε₂.", "From 2.10 eV to 2.52 eV, ε₁ is negative for one polarisation and positive for another, and that is the widest of several such stretches. But to count as hyperbolic it has to be larger in size than ε₂ in both, and no such range is 0.05 eV wide. Within that stretch it comes nearest at 2.40 eV, where ε is −2.1 + 10i across c and 2.6 + 13i along c."]}, "run_times": {"this_property": ["r²SCAN single point with independent-particle optics (9 atoms, 396 k-points, 150 bands, k·p interpolation between the k-points): 1.8 min on 4 vCPUs (AMD EPYC)."]}}